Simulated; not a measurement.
{"material": "amorphous Si₀.₈Hf₀.₂O₁.₇₁N₀.₁₉ on GaN", "family": "amorphous insulators on GaN and silicon carbide", "design": {"channel": "GaN", "host": "Si", "guest": "Hf", "share": 0.2, "nitrogen": 0.1}, "what": "one cell of amorphous Si₀.₈Hf₀.₂O₁.₇₁N₀.₁₉", "formula": "Hf8N8O68Si32", "method": "Quenched from the melt with the learned potential PET-MAD, which also gave the vibrations, and relaxed with its cell in r²SCAN (our DFT code). The gap with vibrations is from one snapshot, so its difference from the gap at rest is noisy. A gap is at Γ. It passes over one filled level for every 20 anions, and up to as many empty ones that are spread over fewer than ten atoms. The optical permittivity is from r²SCAN in VASP.", "check_against_measurements": {"summary": "Barriers for holes were compared with 18 photoemission values from three groups, mostly of simple oxides on GaN. A change of insulator within one group's values was 0.63 eV off, against 1.03 eV for predicting no change, but among the metal oxides alone it was hardly better than predicting no change. Barriers for electrons failed the same check (1.6 eV off, no better than no change), and oxynitrides, the interface's own dipole and the other properties are unchecked.", "properties": {"barrier for holes": {"bar": "missed, with an error in a change of 0.63 eV, where 0.5 was allowed and predicting no change gives 1.03", "least_change_taken_as_resolved": "0.65 eV"}}, "failed": {"barrier for electrons": "an error in a change of 1.63 eV, against a bar of 0.50 and 1.60 for predicting no change"}}, "known_limit": "Against 12 measured cases on GaN and SiC, ten of this method's conduction edges were within about 0.8 eV, as often high as low. MgO's was about 3 eV too low, and that of an oxide of Al and Ti 1.5 eV too high. So a change in the barrier for electrons between insulators was no better than predicting none.", "caveats": ["By our own rule, a cell is partly crystallised if its cations' strongest Bragg peak is over half a perfect crystal's. Glassy ones have 0.15 to 0.4 of it, and some lie between.", "The hybrid's gaps of these glasses can miss those of real films by about 2 eV either way. Silica's is 9.9 eV against a measured 8.9 (Afanas'ev and Stesmans, 2000), and MgO's barriers on GaN are 2.3 eV for holes and 0.1 for electrons, against a measured 1.2 and 2.8 (Supardan and colleagues, 2019)."], "quench_ps": 13.8, "partly_crystallised": false, "density_g_cm3": 3.147, "optical_permittivity_zz": 2.401, "gap_ev": {"r2scan": 4.922, "hse06": 5.891, "dielectric_dependent_pbe0": 8.254, "dielectric_dependent_pbe0_with_vibrations": 8.298}, "cations": {"Hf": {"anions_around": 5.0, "median_bond_angstrom": 1.989}, "Si": {"anions_around": 3.969, "median_bond_angstrom": 1.627}}, "largest_force_left_ev_angstrom": 0.049, "structure_from_learned_potential": {"lattice_angstrom": [[12.335, 0.0, 0.0], [0.0, 12.335, 0.0], [0.0, 0.0, 12.335]], "sites_fractional": [["N", 0.7102, 0.9661, 0.154], ["O", 0.3155, 0.2547, 0.8507], ["N", 0.5152, 0.9531, 0.1878], ["O", 0.311, 0.9006, 0.5406], ["O", 0.442, 0.0414, 0.465], ["O", 0.3666, 0.7907, 0.1589], ["O", 0.7537, 0.5175, 0.8179], ["Si", 0.0875, 0.3461, 0.4565], ["O", 0.6421, 0.3615, 0.1426], ["O", 0.6436, 0.7935, 0.6077], ["O", 0.582, 0.5406, 0.6911], ["N", 0.7404, 0.6009, 0.0503], ["O", 0.5581, 0.4671, 0.8965], ["O", 0.5788, 0.978, 0.9703], ["Si", 0.0605, 0.7239, 0.9071], ["O", 0.1336, 0.6481, 0.8288], ["Si", 0.6756, 0.9019, 0.6749], ["Si", 0.5067, 0.9392, 0.8679], ["O", 0.191, 0.4068, 0.401], ["O", 0.2031, 0.0506, 0.9307], ["O", 0.3122, 0.9916, 0.1182], ["Si", 0.562, 0.3039, 0.4656], ["Si", 0.4013, 0.9181, 0.4469], ["Si", 0.8548, 0.7965, 0.8034], ["Si", 0.6044, 0.7584, 0.4873], ["O", 0.8612, 0.6434, 0.4062], ["Si", 0.3833, 0.9156, 0.199], ["O", 0.0457, 0.0473, 0.532], ["O", 0.412, 0.0242, 0.8529], ["Hf", 0.6375, 0.5201, 0.1547], ["Si", 0.0365, 0.5202, 0.6195], ["Si", 0.735, 0.735, 0.0256], ["O", 0.263, 0.5833, 0.2893], ["O", 0.8195, 0.7883, 0.1143], ["O", 0.4514, 0.8201, 0.8967], ["O", 0.7176, 0.5683, 0.2809], ["Hf", 0.9284, 0.9794, 0.4245], ["O", 0.233, 0.917, 0.7414], ["N", 0.6321, 0.6193, 0.4832], ["O", 0.2983, 0.197, 0.0536], ["Si", 0.6894, 0.0742, 0.4816], ["O", 0.8178, 0.0887, 0.4622], ["Hf", 0.9183, 0.3106, 0.2349], ["N", 0.9873, 0.8241, 0.8363], ["O", 0.0526, 0.5491, 0.3569], ["Hf", 0.311, 0.1165, 0.777], ["O", 0.5771, 0.3307, 0.3388], ["O", 0.6069, 0.1562, 0.2182], ["O", 0.1526, 0.8092, 0.958], ["Si", 0.2893, 0.302, 0.9709], ["Si", 0.1656, 0.5006, 0.3121], ["Si", 0.8352, 0.5566, 0.7208], ["Hf", 0.2522, 0.5988, 0.7434], ["O", 0.9945, 0.6429, 0.9843], ["O", 0.0163, 0.0493, 0.3068], ["O", 0.3119, 0.7279, 0.672], ["O", 0.7762, 0.5182, 0.6092], ["Si", 0.6473, 0.5207, 0.5777], ["O", 0.1297, 0.8069, 0.5966], ["O", 0.1243, 0.077, 0.1223], ["Si", 0.1119, 0.1367, 0.5877], ["Si", 0.6207, 0.0276, 0.2444], ["O", 0.4914, 0.5666, 0.1916], ["O", 0.7739, 0.2749, 0.285], ["O", 0.4341, 0.2705, 0.4904], ["O", 0.1573, 0.1227, 0.7058], ["Si", 0.7311, 0.6472, 0.3841], ["Hf", 0.1251, 0.9259, 0.8588], ["O", 0.9093, 0.4432, 0.1463], ["O", 0.5812, 0.9269, 0.7618], ["O", 0.9544, 0.5018, 0.7221], ["O", 0.0161, 0.4208, 0.5369], ["O", 0.6769, 0.996, 0.5861], ["Si", 0.6257, 0.5463, 0.8151], ["O", 0.9303, 0.855, 0.5359], ["Hf", 0.3526, 0.6343, 0.1645], ["O", 0.1395, 0.248, 0.531], ["Si", 0.0237, 0.7653, 0.5333], ["N", 0.6041, 0.7789, 0.046], ["O", 0.4418, 0.6188, 0.9906], ["Si", 0.4325, 0.4935, 0.9278], ["O", 0.3877, 0.394, 0.0005], ["O", 0.7834, 0.7774, 0.9118], ["O", 0.6443, 0.0124, 0.3719], ["O", 0.95, 0.1842, 0.15], ["O", 0.9643, 0.6761, 0.2193], ["Si", 0.9784, 0.6575, 0.3457], ["O", 0.6087, 0.4044, 0.5333], ["N", 0.1701, 0.3646, 0.9844], ["Si", 0.2368, 0.0805, 0.0588], ["O", 0.361, 0.5153, 0.8224], ["Si", 0.2495, 0.8368, 0.6356], ["O", 0.8587, 0.8969, 0.304], ["O", 0.4055, 0.1336, 0.6509], ["O", 0.4913, 0.8217, 0.4605], ["O", 0.1644, 0.5121, 0.6472], ["O", 0.9356, 0.9716, 0.121], ["Si", 0.5205, 0.7222, 0.9487], ["Si", 0.65, 0.2774, 0.2426], ["Si", 0.4672, 0.1488, 0.5366], ["Si", 0.0065, 0.0689, 0.1784], ["O", 0.0094, 0.3006, 0.3644], ["Hf", 0.8994, 0.5931, 0.102], ["O", 0.7916, 0.8907, 0.7358], ["N", 0.6051, 0.1793, 0.5133], ["O", 0.2394, 0.5707, 0.0637], ["O", 0.1343, 0.4402, 0.1954], ["O", 0.8463, 0.6862, 0.7317], ["O", 0.6862, 0.7739, 0.3818], ["Si", 0.8334, 0.9065, 0.1768], ["Si", 0.6005, 0.9147, 0.0839], ["O", 0.3481, 0.9167, 0.3269], ["O", 0.0067, 0.6407, 0.5755], ["Si", 0.1788, 0.4576, 0.0739], ["O", 0.5965, 0.6681, 0.8563], ["O", 0.0481, 0.7531, 0.4029]]}, "structure_after_r2scan": {"lattice_angstrom": [[12.218, -0.333, 0.06], [-0.333, 12.172, 0.042], [0.06, 0.042, 12.524]], "sites_fractional": [["N", 0.7224, 0.9686, 0.1531], ["O", 0.317, 0.2728, 0.8594], ["N", 0.5245, 0.963, 0.1762], ["O", 0.2971, 0.8765, 0.5167], ["O", 0.4457, 0.0265, 0.4847], ["O", 0.3655, 0.7886, 0.161], ["O", 0.7362, 0.5269, 0.8206], ["Si", 0.0773, 0.337, 0.4774], ["O", 0.6297, 0.3755, 0.1488], ["O", 0.6276, 0.783, 0.619], ["O", 0.5662, 0.5408, 0.6933], ["N", 0.7455, 0.5998, 0.0481], ["O", 0.5402, 0.4785, 0.9006], ["O", 0.6035, 0.9845, 0.9645], ["Si", 0.0618, 0.7467, 0.8943], ["O", 0.1213, 0.6573, 0.8224], ["Si", 0.6723, 0.8987, 0.6713], ["Si", 0.5198, 0.9565, 0.8675], ["O", 0.1798, 0.4143, 0.4288], ["O", 0.2219, 0.0565, 0.9245], ["O", 0.3225, 0.989, 0.1107], ["Si", 0.5798, 0.2958, 0.4666], ["Si", 0.4023, 0.908, 0.4421], ["Si", 0.8556, 0.8058, 0.7995], ["Si", 0.5992, 0.7531, 0.4954], ["O", 0.8469, 0.6189, 0.4029], ["Si", 0.3915, 0.9167, 0.1931], ["O", 0.0422, 0.0403, 0.5481], ["O", 0.4358, 0.0513, 0.8562], ["Hf", 0.6187, 0.5334, 0.1482], ["Si", 0.0163, 0.5058, 0.6284], ["Si", 0.7398, 0.7366, 0.0224], ["O", 0.2483, 0.5821, 0.2963], ["O", 0.825, 0.7922, 0.1096], ["O", 0.4542, 0.8387, 0.9011], ["O", 0.6868, 0.5881, 0.2757], ["Hf", 0.9341, 0.9748, 0.4226], ["O", 0.2402, 0.9141, 0.7221], ["N", 0.6179, 0.6127, 0.4852], ["O", 0.3123, 0.2006, 0.0544], ["Si", 0.6932, 0.0688, 0.4755], ["O", 0.8234, 0.085, 0.4511], ["Hf", 0.9683, 0.3256, 0.2366], ["N", 0.9894, 0.8437, 0.8245], ["O", 0.0274, 0.5137, 0.336], ["Hf", 0.326, 0.1353, 0.788], ["O", 0.6284, 0.3283, 0.3514], ["O", 0.6491, 0.1674, 0.2143], ["O", 0.1609, 0.832, 0.935], ["Si", 0.2817, 0.3091, 0.9824], ["Si", 0.1591, 0.4851, 0.3214], ["Si", 0.8239, 0.5607, 0.7258], ["Hf", 0.2371, 0.5954, 0.7443], ["O", 0.9891, 0.6778, 0.9808], ["O", 0.0399, 0.0363, 0.3119], ["O", 0.3083, 0.7189, 0.6656], ["O", 0.7641, 0.5273, 0.6153], ["Si", 0.6351, 0.5195, 0.5835], ["O", 0.1214, 0.787, 0.5974], ["O", 0.1388, 0.074, 0.119], ["Si", 0.1103, 0.1297, 0.6074], ["Si", 0.6343, 0.0352, 0.2372], ["O", 0.4658, 0.5624, 0.1796], ["O", 0.8101, 0.3299, 0.2421], ["O", 0.4482, 0.2557, 0.4702], ["O", 0.1586, 0.1102, 0.723], ["Si", 0.7184, 0.6451, 0.3871], ["Hf", 0.1318, 0.9477, 0.8327], ["O", 0.9916, 0.4541, 0.1047], ["O", 0.5841, 0.941, 0.7562], ["O", 0.9343, 0.493, 0.7319], ["O", 0.9924, 0.4034, 0.5487], ["O", 0.6806, 0.9779, 0.5694], ["Si", 0.6091, 0.5555, 0.8145], ["O", 0.9326, 0.8387, 0.5185], ["Hf", 0.3283, 0.6302, 0.1613], ["O", 0.1327, 0.2484, 0.5589], ["Si", 0.0185, 0.7446, 0.5271], ["N", 0.6075, 0.7799, 0.0437], ["O", 0.4244, 0.6336, 0.9869], ["Si", 0.4151, 0.5058, 0.9318], ["O", 0.3726, 0.4117, 0.0139], ["O", 0.7845, 0.7849, 0.9085], ["O", 0.6401, 0.0176, 0.3645], ["O", 0.9761, 0.1859, 0.1733], ["O", 0.9496, 0.6632, 0.2204], ["Si", 0.9656, 0.6312, 0.3424], ["O", 0.6032, 0.3968, 0.5456], ["N", 0.1565, 0.3486, 0.9997], ["Si", 0.2514, 0.0796, 0.0542], ["O", 0.3417, 0.5188, 0.8287], ["Si", 0.2458, 0.8248, 0.6249], ["O", 0.8622, 0.8942, 0.3024], ["O", 0.4059, 0.1489, 0.6507], ["O", 0.4895, 0.8126, 0.4585], ["O", 0.1444, 0.5008, 0.6562], ["O", 0.9481, 0.9749, 0.1261], ["Si", 0.5151, 0.7344, 0.9472], ["Si", 0.68, 0.2959, 0.2369], ["Si", 0.4729, 0.1434, 0.5388], ["Si", 0.0272, 0.0659, 0.1868], ["O", 0.0115, 0.2805, 0.3808], ["Hf", 0.9094, 0.5952, 0.0875], ["O", 0.79, 0.8925, 0.7283], ["N", 0.6158, 0.1724, 0.521], ["O", 0.1984, 0.5622, 0.0817], ["O", 0.1441, 0.4002, 0.2182], ["O", 0.8518, 0.6906, 0.7351], ["O", 0.693, 0.7763, 0.4004], ["Si", 0.8414, 0.9072, 0.1767], ["Si", 0.6127, 0.9199, 0.0786], ["O", 0.3627, 0.9238, 0.3205], ["O", 0.9873, 0.6218, 0.5751], ["Si", 0.1309, 0.4428, 0.0857], ["O", 0.5841, 0.6797, 0.8516], ["O", 0.0496, 0.7168, 0.4024]]}, "run_times": ["r²SCAN and HSE06 on the channel's crystal in our DFT code (4 atoms): 11 s on 16 vCPUs (Intel Xeon).", "melt, quench and vibrations of the glass with PET-MAD, 6 runs (116 atoms): 3,209 to 3,481 s each on 4 vCPUs (AMD EPYC).", "r²SCAN relaxation of the glass in our DFT code, 6 runs (116 atoms): 228 to 942 s each on 16 vCPUs (AMD EPYC, Intel Xeon).", "levels of the glass in our DFT code, once with HSE06 and twice with dielectric-dependent PBE0, 6 runs (116 atoms): 462 to 1,252 s each on 16 vCPUs (AMD EPYC, Intel Xeon).", "melt and quench of the insulator on the channel with PET-MAD, 10 runs (293 atoms): 1,314 to 7,135 s each on 16 vCPUs (AMD EPYC, Intel Xeon).", "r²SCAN relaxation of the stack in our DFT code, 10 runs (383 atoms): 347 to 635 s each on 16 vCPUs (AMD EPYC, Intel Xeon)."]}